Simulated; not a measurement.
{"formula": "Na3NbS4", "space_group": "Fdd2", "property": "surface energy and band edges", "of": {"face": "(1 0 0)", "terminations": ["S, with half a plane of S at 0.27 Å and S at 0.38 Å beneath it as cut", "half a plane of S, with S at 0.51 Å, S at 0.73 Å, NaS at 1.05 Å, Na at 1.46 Å, NaNb at 1.78 Å, NaNb at 1.94 Å, Na at 2.26 Å, NaS at 2.68 Å, S at 2.99 Å, S at 3.21 Å, S at 3.50 Å, 2 S at 3.75 Å, S at 3.89 Å, Na at 4.55 Å, Nb at 4.97 Å, Na4S2 at 5.25 Å, Nb at 5.54 Å, Na at 5.96 Å, S at 6.62 Å, 2 S at 6.76 Å, S at 7.01 Å, S at 7.30 Å, S at 7.52 Å, NaS at 7.83 Å, Na at 8.24 Å, NaNb at 8.57 Å, NaNb at 8.73 Å, Na at 9.05 Å, NaS at 9.46 Å, S at 9.78 Å, S at 10.00 Å, S at 10.29 Å, 2 S at 10.53 Å and S at 10.67 Å beneath it as cut"]}, "method": {"name": "r²SCAN on a slab, with HSE06 for the band edges that are marked so", "program": "dft", "known_error": "In our tests on ten faces, ionisation energies were on average 0.4 eV off in HSE06 and 0.8 in r²SCAN, and up to 1.1 and 1.7 too low (MgO), and seven faces' affinities 0.3 and 0.4 eV off on average, and up to 0.9 and 1.2; the surface energy is untested."}, "notes": ["The band edges are the crystal's own, and leave out the face's states in the gap, which either side may hold.", "The cut isn't flat, but goes round some atoms.", "The cut breaks 17.8 Na–S (2.81 to 3.27 Å) bonds per nm², for the two new faces together.", "The slab's two sides differ, so its energy and stress are their means, and any pair of numbers is in the order of the terminations.", "The slab is bare and stoichiometric. A learned potential (PET-OMat) chose its cut and starting positions, from which r²SCAN relaxed it, with its middle held. A reconstruction may have been missed.", "The remaining notes are on the crystal's structure and ground state.", "The gap in r²SCAN is typically 20 to 30% too narrow, by our tests."], "caution": "Some of these results are doubtful; see the notes after them.", "values": {"mean_surface_energy_J_per_m2": 0.3, "ionisation_energy_eV": [6.56, 6.57], "electron_affinity_eV": [3.99, 4.0], "ionisation_energy_hse06_eV": [6.93, 6.95], "electron_affinity_hse06_eV": [3.74, 3.76], "filled_surface_states_above_valence_top_eV": 0.36, "mean_tensile_surface_stress_averaged_over_directions_N_per_m": 0.1, "outer_atoms_move_out_from_slab_middle_A": [{"S": -0.14}, {"S": -0.28}]}, "structure": {"cell": {"a": 27.14, "b": 28.484, "c": 7.907}, "sites": [["Na", "8a", 0, 0, 0], ["Na", "8a", 0, 0, 0.4836], ["Na", "16b", 0.0029, 0.2467, 0.0143], ["Na", "16b", 0.0261, 0.3771, 0.7277], ["Na", "16b", 0.0938, 0.1442, 0.366], ["Na", "16b", 0.1101, 0.3437, 0.1552], ["Na", "16b", 0.1209, 0.4725, 0.2219], ["Nb", "16b", 0.0105, 0.1147, 0.7974], ["Nb", "16b", 0.1233, 0.007, 0.293], ["S", "16b", -0.0005, 0.3446, 0.0532], ["S", "16b", 0.0504, 0.1586, 0.9959], ["S", "16b", 0.0547, 0.0487, 0.7443], ["S", "16b", 0.0564, 0.0536, 0.2486], ["S", "16b", 0.0645, 0.4062, 0.4069], ["S", "16b", 0.0753, 0.2869, 0.7444], ["S", "16b", 0.0833, 0.2497, 0.2959], ["S", "16b", 0.0962, 0.4359, 0.8888]], "relaxed_in": "r²SCAN", "starting_structure": "a calculated one from the Materials Project", "slab": {"atoms": 128, "thickness_A": 27.1, "surface_cell": {"a": 7.91, "b": 14.78, "gamma": 105.5}}}, "ground_state": {"method": "r²SCAN", "program": "dft", "energy_above_hull_meV_per_atom": 0, "magnetic_order": "none"}, "notes_on_the_results": {"notes": ["Relaxing moves Na atoms by up to 1.2 Å, so the values are of a face that has rearranged, and may no longer end as it was cut."]}, "run_times": {"this_property": ["The learned potential PET-OMat, first guess at the structure, which DFT may not use (64 atoms): 13 s on 4 vCPUs (Intel Xeon).", "The learned potential PET-OMat, screening and relaxations of candidate slabs, 4 runs: from 3.8 min (at most 128 atoms, 1 face) to 19 min (at most 200 atoms, 7 faces) on 16 vCPUs, summing to 34 min.", "r²SCAN relaxation in a fixed cell, 7 runs (cell with vacuum): from 95 s (64 atoms, 6 k-points, 6 steps) to 6.3 min (192 atoms, 3 k-points, 8 steps) on 16 vCPUs (Intel Xeon), summing to 21 min.", "r²SCAN single point, 14 runs: from 17 s (64 atoms, 2 k-points, cell with vacuum) to 5.3 min (192 atoms, 6 k-points, cell with vacuum) on 16 vCPUs (Intel Xeon), summing to 24 min.", "r²SCAN single point with band energies, 4 runs: from 27 s (64 atoms, 12 k-points, bands at 1 k-point) to 15 min (192 atoms, 6 k-points, bands at 10 k-points, cell with vacuum) on 16 vCPUs (Intel Xeon), summing to 30 min.", "HSE06 single point with band energies (64 atoms, 3 k-points, bands at 1 k-point): 86 s on 32 vCPUs (Intel Xeon).", "HSE06 single point, 2 runs (64 atoms, 2 k-points, cell with vacuum): 72 s to 2.8 min each on 16 vCPUs (Intel Xeon).", "Together these used 31 vCPU-hours.", "These runs were for 4 cuts of its faces together."]}}